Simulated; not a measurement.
{"formula": "LaDy3S6", "space_group": "P2_1/m", "property": "lattice thermal conductivity", "of": {"temperature_K": 600}, "method": {"name": "the phonons' Boltzmann equation with three-phonon, four-phonon and isotope scattering, and wave-like tunnelling between branches, on forces from r²SCAN", "program": "Our DFT code, phono3py 4.13 and FourPhonon 1.3, with our own scripts for the force constants", "known_error": "In our test of r²SCAN near 300 K on 44 crystals that are bonded in three dimensions, it lay typically 13% above single crystals' measured values and 50% above polycrystals', and one in ten was off by a factor of 2."}, "notes": ["The crystal is taken as perfectly ordered, and any mixing of its elements on one kind of site, as in a solid solution, would usually lower the conductivity, and greatly if their masses differ widely.", "The conductivity is a mean over directions, for the perfect lattice as it is at 0 K, whether or not that survives to this temperature.", "The force constants were fitted to the forces in 70 randomly displaced supercells, with Born charges found by perturbation theory in our DFT code with r²SCAN.", "The strongest bonds set the cubic forces' share, which says little of a loosely held atom.", "The carriers' medians are weighted by the heat that each mode carries, and that of the free path needn't be the product of the other two. These medians follow whichever modes still carry the heat, so more scattering can raise them.", "Branches are counted from the lowest at each wavevector.", "The phonons' mesh has 325 wavevectors, and a listed mode's share of the heat is that of all its equivalent wavevectors together. The modes nearest Γ also stand for the longer waves that the mesh misses, so their shares, and those of the lowest frequencies, depend on the mesh.", "Tunnelling between branches is in the conductivity, and is left out of the shares of the heat and of the medians. Tunnelling isn't calculated again for any figure in grains, with one isotope or without four-phonon scattering.", "The grains' walls are taken to scatter every phonon.", "The 4f levels of Dy, which scatter phonons and hold heat in a real crystal, are left out.", "Wavevectors q are in the reciprocal axes of the conventional cell.", "Our tests of these vibrations against measurement had no crystal with a partly filled 4f shell in the core.", "The remaining notes are on the crystal's structure and ground state.", "Dy is calculated as trivalent, with its 4f electrons held in the core, so their moment and levels are left out. Its PAW file is pslibrary's, regenerated with an added f projector that was set by agreement with VASP.", "The gap in r²SCAN is typically 20 to 30% too narrow, by our tests."], "structure": {"cell": {"a": 11.102, "b": 4.013, "c": 11.377, "beta": 108.77}, "sites": [["La", "2e", 0.0509, 0.25, 0.195], ["Dy", "2e", 0.1614, 0.25, 0.5877], ["Dy", "2e", 0.4446, 0.25, 0.333], ["Dy", "2e", 0.6791, 0.25, 0.0016], ["S", "2e", 0.1202, 0.25, 0.963], ["S", "2e", 0.3935, 0.25, 0.5567], ["S", "2e", 0.478, 0.25, 0.1108], ["S", "2e", 0.7308, 0.25, 0.7707], ["S", "2e", 0.8026, 0.25, 0.2514], ["S", "2e", 0.9177, 0.25, 0.5923]], "relaxed_in": "r²SCAN", "starting_structure": "a calculated one from the Alexandria database"}, "values": {"conductivity_W_per_m_K": 1.7, "conductivity_by_axis_W_per_m_K": {"a": 1.3, "b": 2.1, "c": 1.7}, "principal_conductivities_W_per_m_K": [1.3, 1.8, 2.1], "isotopically_pure_conductivity_W_per_m_K": 1.7, "conductivity_in_100_nm_grains_W_per_m_K": 1.4, "lattice_thermal_diffusivity_mm2_per_s": 1.0, "isochoric_heat_capacity_MJ_per_m3_K": 1.69, "heat_carriers": {"median_free_path_nm": 18, "median_speed_km_per_s": 2.2, "median_lifetime_ps": 8.7, "percent_of_heat_capacity_that_carries_half_the_heat": 0.81}, "frequency_below_which_heat_is_carried_cm-1": {"50%": 42, "90%": 103}, "percent_of_heat_by_frequency_cm-1": {"0 to 20": 10, "20 to 40": 36, "40 to 60": 22, "60 to 80": 12, "80 to 100": 9, "100 to 120": 5, "120 to 140": 2, "over 140": 4}, "percent_of_heat_by_branch": {"1": 18, "2": 21, "3": 23, "4": 4, "5": 3, "6": 3, "7 to 60": 29}, "modes_that_carry_the_most_heat": [{"branch": 3, "at": "q = (0, 0, 1/5)", "equivalent_wavevectors": 2, "frequency_cm-1": 30, "speed_km_per_s": 4.9, "lifetime_ps": 30, "percent_of_heat": 4.5}, {"branch": 3, "at": "q = (0, 1/13, 0)", "equivalent_wavevectors": 2, "frequency_cm-1": 31, "speed_km_per_s": 4.6, "lifetime_ps": 23, "percent_of_heat": 3.4}, {"branch": 3, "at": "q = (1/5, 0, 0)", "equivalent_wavevectors": 2, "frequency_cm-1": 30, "speed_km_per_s": 4.5, "lifetime_ps": 21, "percent_of_heat": 2.8}, {"branch": 3, "at": "q = (0, 1/13, 1/5)", "equivalent_wavevectors": 4, "frequency_cm-1": 42, "speed_km_per_s": 4.4, "lifetime_ps": 12, "percent_of_heat": 2.6}, {"branch": 1, "at": "q = (0, 0, 1/5)", "equivalent_wavevectors": 2, "frequency_cm-1": 15, "speed_km_per_s": 2.5, "lifetime_ps": 52, "percent_of_heat": 2.1}, {"branch": 3, "at": "q = (1/5, 1/13, −1/5)", "equivalent_wavevectors": 4, "frequency_cm-1": 44, "speed_km_per_s": 4.2, "lifetime_ps": 10.0, "percent_of_heat": 2.0}, {"branch": 3, "at": "q = (1/5, 1/13, 0)", "equivalent_wavevectors": 4, "frequency_cm-1": 39, "speed_km_per_s": 4.1, "lifetime_ps": 10, "percent_of_heat": 2.0}, {"branch": 3, "at": "q = (1/5, 0, −1/5)", "equivalent_wavevectors": 2, "frequency_cm-1": 35, "speed_km_per_s": 4.6, "lifetime_ps": 12, "percent_of_heat": 1.7}], "heat_capacity_weighted_anharmonic_linewidth_percent_of_frequency": 3.9, "cubic_forces_at_classical_thermal_displacements_percent_of_harmonic": 24, "four_phonon_percent_of_heat_carrying_phonons_scattering": 8, "tunnelling_percent_of_conductivity": 15}, "ground_state": {"method": "r²SCAN", "program": "our DFT code", "energy_above_hull_meV_per_atom": 0, "magnetic_order_without_4f_moments": "none"}, "notes_on_the_results": {"notes": ["The direction of the lowest principal value lies 1° from a.", "The conductivity would be 8% higher without four-phonon scattering, and 1% lower in the relaxation-time approximation.", "Our own correction for the longest sound waves, which phono3py's mesh samples poorly, gives 13% of the conductivity.", "A separate calculation of its harmonic spectrum, by frozen waves, found no imaginary mode at its own wavevectors."]}, "run_times": {"this_property": ["Drawing of randomly displaced supercells: 2 s on 4 vCPUs (AMD EPYC).", "Our DFT code, r²SCAN single point, 74 runs: from 11 s (60 atoms, 4 k-points) to 1.8 min (100 atoms, 2×2×2 k-mesh) on 16 vCPUs, summing to 48 min.", "Our DFT code, r²SCAN DFPT permittivity and Born charges with their ground state (20 atoms, 48 k-points, 336-point k-mesh for the field's response in a reduced basis): 7.3 min on 16 vCPUs (AMD EPYC).", "phono3py and FourPhonon, phonon Boltzmann transport with three-phonon scattering and randomly sampled four-phonon processes, after a fit of force constants to given forces (20 atoms, 325 three-phonon q-points): 6.2 min on 16 vCPUs (Intel Xeon).", "Together these used 16 vCPU-hours."]}}